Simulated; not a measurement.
{"series": "on several surfaces: Zr(NMe₂)₄ dissociates at its bond to NMe₂", "what_changes": "the surface", "about": "These values are gathered from the members' own records, and the series may have further members that aren't given here. A pair of members is compared in the methods that have both. The methods disagree on it if two put it in opposite orders, each by more than any stated margin, and it's otherwise too close to tell if one is within that margin. Signs are counted likewise. A percentage is null where the mean size is within the margin. Agreement between methods doesn't show that they're right.", "quantities": [{"quantity": "the barrier from the lowest earlier minimum on the surface to the saddle, in eV", "methods_and_checks": ["Plane-wave PAW DFT on slabs in VASP 6.6.1, with no zero-point terms. A learned potential proposed the structures, r²SCAN+rVV10 converged them, and any other method is a single point on those. This sort of step missed our check against measurements. Against 2 measured activation energies of water's and methanol's sticking on Si(001), with zero-point terms added, r²SCAN+rVV10 was off by 0.45 eV on average (123% of their mean size), and too low in each. On the same structures the error was 0.27 eV (74%) in HSE06-D3(BJ), 0.33 eV (92%) in rev-vdW-DF2, 0.15 eV (40%) in RPBE. An apparent activation energy of sticking is only a rough measure of the saddle's energy from the gas. No precursor was checked. These checks, and any counts of repeated searches, are from calculations in our DFT code, another code. On our DFT code's structures for 81 cases, VASP's barriers and energies differed from that code's by a mean 0.016 eV in r²SCAN+rVV10 (1.4% of their mean size), by 0.009 eV or less in HSE06-D3(BJ) and RPBE (under 1%), and by 0.031 eV in rev-vdW-DF2 (3%). In the 38 quickest of 64 cases that were repeated whole, r²SCAN+rVV10's values differed by a median 0.013 eV (1%). But three of those searches ended with another path or site, and had values up to fourfold, or 1.5 eV, apart. RPBE has no dispersion term, so can put a state that dispersion binds, as it does a large adsorbed molecule, far too high. The methods' agreement is therefore also counted without it."], "members": [{"member": "bare Si(100), with buckled dimers (p(2×2))", "note": "Its own record lists a doubt. Its saddle is very loose, or another motion's.", "r²SCAN+rVV10": 0.42, "HSE06-D3(BJ)": 0.28, "rev-vdW-DF2": 0.44, "RPBE": 0.48}, {"member": "bare amorphous InGaZnO₄", "note": "Its value was withheld."}, {"member": "bare anatase TiO₂(101)", "note": "Only a later part of the step has a saddle."}, {"member": "bare monoclinic ZrO₂(-111)", "note": "Only a later part of the step has a saddle."}, {"member": "bare α-Al₂O₃(0001)", "note": "No saddle was found, and the barrier is unknown."}, {"member": "bare α-quartz SiO₂(0001), closed by siloxane bridges", "note": "Its own record lists a doubt. Its saddle is very loose, or another motion's.", "r²SCAN+rVV10": 3.21, "HSE06-D3(BJ)": 3.22, "rev-vdW-DF2": 3.08, "RPBE": 3.76}, {"member": "bare β-Si₃N₄(0001)", "note": "Its own record lists a doubt.", "r²SCAN+rVV10": 0.16, "HSE06-D3(BJ)": 0.17, "rev-vdW-DF2": 0.17, "RPBE": 0.21}], "agreement": {"margin": 0.03, "all methods but RPBE": {"on_each_member's_sign": {"agree": 3, "disagree": 0}, "on_each_pair's_order": {"agree": 3, "disagree": 0}}, "all methods": {"on_each_member's_sign": {"agree": 3, "disagree": 0}, "on_each_pair's_order": {"agree": 3, "disagree": 0}}, "HSE06-D3(BJ) against r²SCAN+rVV10": {"on_each_member's_sign": {"agree": 3, "disagree": 0}, "on_each_pair's_order": {"agree": 3, "disagree": 0}, "mean_difference": -0.04, "mean_absolute_difference_as_percent_of_the_mean_size": 4.2, "mean_absolute_difference_in_changes_between_members_as_percent_of_their_mean_size": 4.9}, "rev-vdW-DF2 against r²SCAN+rVV10": {"on_each_member's_sign": {"agree": 3, "disagree": 0}, "on_each_pair's_order": {"agree": 3, "disagree": 0}, "mean_difference": -0.0333, "mean_absolute_difference_as_percent_of_the_mean_size": 4.2, "mean_absolute_difference_in_changes_between_members_as_percent_of_their_mean_size": 4.9}, "RPBE against r²SCAN+rVV10": {"on_each_member's_sign": {"agree": 3, "disagree": 0}, "on_each_pair's_order": {"agree": 3, "disagree": 0}, "mean_difference": 0.22, "mean_absolute_difference_as_percent_of_the_mean_size": 17.4, "mean_absolute_difference_in_changes_between_members_as_percent_of_their_mean_size": 16.4}}}, {"quantity": "the largest rise on the whole way from the reactants to the products, any desorption included, in eV", "methods_and_checks": ["Plane-wave PAW DFT on slabs in VASP 6.6.1, with no zero-point terms. A learned potential proposed the structures, r²SCAN+rVV10 converged them, and any other method is a single point on those. This sort of step missed our check against measurements. Against 2 measured activation energies of water's and methanol's sticking on Si(001), with zero-point terms added, r²SCAN+rVV10 was off by 0.45 eV on average (123% of their mean size), and too low in each. On the same structures the error was 0.27 eV (74%) in HSE06-D3(BJ), 0.33 eV (92%) in rev-vdW-DF2, 0.15 eV (40%) in RPBE. An apparent activation energy of sticking is only a rough measure of the saddle's energy from the gas. No precursor was checked. These checks, and any counts of repeated searches, are from calculations in our DFT code, another code. On our DFT code's structures for 81 cases, VASP's barriers and energies differed from that code's by a mean 0.016 eV in r²SCAN+rVV10 (1.4% of their mean size), by 0.009 eV or less in HSE06-D3(BJ) and RPBE (under 1%), and by 0.031 eV in rev-vdW-DF2 (3%). In the 38 quickest of 64 cases that were repeated whole, r²SCAN+rVV10's values differed by a median 0.013 eV (1%). But three of those searches ended with another path or site, and had values up to fourfold, or 1.5 eV, apart. RPBE has no dispersion term, so can put a state that dispersion binds, as it does a large adsorbed molecule, far too high. The methods' agreement is therefore also counted without it."], "members": [{"member": "bare Si(100), with buckled dimers (p(2×2))", "note": "Its own record lists a doubt. Its saddle is very loose, or another motion's.", "r²SCAN+rVV10": 0.42, "HSE06-D3(BJ)": 0.28, "rev-vdW-DF2": 0.44, "RPBE": 0.48}, {"member": "bare amorphous InGaZnO₄", "note": "Its value was withheld."}, {"member": "bare anatase TiO₂(101)", "note": "Only a later part of the step has a saddle."}, {"member": "bare monoclinic ZrO₂(-111)", "note": "Only a later part of the step has a saddle."}, {"member": "bare α-Al₂O₃(0001)", "note": "No saddle was found, and the barrier is unknown."}, {"member": "bare α-quartz SiO₂(0001), closed by siloxane bridges", "note": "Its own record lists a doubt. Its saddle is very loose, or another motion's.", "r²SCAN+rVV10": 3.21, "HSE06-D3(BJ)": 3.22, "rev-vdW-DF2": 3.08, "RPBE": 4.7}, {"member": "bare β-Si₃N₄(0001)", "note": "Its own record lists a doubt.", "r²SCAN+rVV10": 0.16, "HSE06-D3(BJ)": 0.17, "rev-vdW-DF2": 0.17, "RPBE": 0.21}], "agreement": {"margin": 0.03, "all methods but RPBE": {"on_each_member's_sign": {"agree": 3, "disagree": 0}, "on_each_pair's_order": {"agree": 3, "disagree": 0}}, "all methods": {"on_each_member's_sign": {"agree": 3, "disagree": 0}, "on_each_pair's_order": {"agree": 3, "disagree": 0}}, "HSE06-D3(BJ) against r²SCAN+rVV10": {"on_each_member's_sign": {"agree": 3, "disagree": 0}, "on_each_pair's_order": {"agree": 3, "disagree": 0}, "mean_difference": -0.04, "mean_absolute_difference_as_percent_of_the_mean_size": 4.2, "mean_absolute_difference_in_changes_between_members_as_percent_of_their_mean_size": 4.9}, "rev-vdW-DF2 against r²SCAN+rVV10": {"on_each_member's_sign": {"agree": 3, "disagree": 0}, "on_each_pair's_order": {"agree": 3, "disagree": 0}, "mean_difference": -0.0333, "mean_absolute_difference_as_percent_of_the_mean_size": 4.2, "mean_absolute_difference_in_changes_between_members_as_percent_of_their_mean_size": 4.9}, "RPBE against r²SCAN+rVV10": {"on_each_member's_sign": {"agree": 3, "disagree": 0}, "on_each_pair's_order": {"agree": 3, "disagree": 0}, "mean_difference": 0.533, "mean_absolute_difference_as_percent_of_the_mean_size": 42.2, "mean_absolute_difference_in_changes_between_members_as_percent_of_their_mean_size": 47.2}}}, {"quantity": "the saddle's energy from the gas, in eV", "methods_and_checks": ["Plane-wave PAW DFT on slabs in VASP 6.6.1, with no zero-point terms. A learned potential proposed the structures, r²SCAN+rVV10 converged them, and any other method is a single point on those. This sort of step missed our check against measurements. Against 2 measured activation energies of water's and methanol's sticking on Si(001), with zero-point terms added, r²SCAN+rVV10 was off by 0.45 eV on average (123% of their mean size), and too low in each. On the same structures the error was 0.27 eV (74%) in HSE06-D3(BJ), 0.33 eV (92%) in rev-vdW-DF2, 0.15 eV (40%) in RPBE. An apparent activation energy of sticking is only a rough measure of the saddle's energy from the gas. No precursor was checked. These checks, and any counts of repeated searches, are from calculations in our DFT code, another code. On our DFT code's structures for 81 cases, VASP's barriers and energies differed from that code's by a mean 0.016 eV in r²SCAN+rVV10 (1.4% of their mean size), by 0.009 eV or less in HSE06-D3(BJ) and RPBE (under 1%), and by 0.031 eV in rev-vdW-DF2 (3%). In the 38 quickest of 64 cases that were repeated whole, r²SCAN+rVV10's values differed by a median 0.013 eV (1%). But three of those searches ended with another path or site, and had values up to fourfold, or 1.5 eV, apart. RPBE has no dispersion term, so can put a state that dispersion binds, as it does a large adsorbed molecule, far too high. The methods' agreement is therefore also counted without it."], "members": [{"member": "bare Si(100), with buckled dimers (p(2×2))", "note": "Its own record lists a doubt. Its saddle is very loose, or another motion's.", "r²SCAN+rVV10": -4.07, "HSE06-D3(BJ)": -4.27, "rev-vdW-DF2": -3.64, "RPBE": -1.15}, {"member": "bare amorphous InGaZnO₄", "note": "Its value was withheld."}, {"member": "bare anatase TiO₂(101)", "note": "Only a later part of the step has a saddle."}, {"member": "bare monoclinic ZrO₂(-111)", "note": "Only a later part of the step has a saddle."}, {"member": "bare α-Al₂O₃(0001)", "note": "No saddle was found, and the barrier is unknown."}, {"member": "bare α-quartz SiO₂(0001), closed by siloxane bridges", "note": "Its own record lists a doubt. Its saddle is very loose, or another motion's.", "r²SCAN+rVV10": 2.55, "HSE06-D3(BJ)": 2.44, "rev-vdW-DF2": 2.52, "RPBE": 4.7}, {"member": "bare β-Si₃N₄(0001)", "note": "Its own record lists a doubt.", "r²SCAN+rVV10": -6.54, "HSE06-D3(BJ)": -6.76, "rev-vdW-DF2": -5.84, "RPBE": -2.36}], "agreement": {"margin": 0.03, "all methods but RPBE": {"on_each_member's_sign": {"agree": 3, "disagree": 0}, "on_each_pair's_order": {"agree": 3, "disagree": 0}}, "all methods": {"on_each_member's_sign": {"agree": 3, "disagree": 0}, "on_each_pair's_order": {"agree": 3, "disagree": 0}}, "HSE06-D3(BJ) against r²SCAN+rVV10": {"on_each_member's_sign": {"agree": 3, "disagree": 0}, "on_each_pair's_order": {"agree": 3, "disagree": 0}, "mean_difference": -0.177, "mean_absolute_difference_as_percent_of_the_mean_size": 4.0, "mean_absolute_difference_in_changes_between_members_as_percent_of_their_mean_size": 1.2}, "rev-vdW-DF2 against r²SCAN+rVV10": {"on_each_member's_sign": {"agree": 3, "disagree": 0}, "on_each_pair's_order": {"agree": 3, "disagree": 0}, "mean_difference": 0.367, "mean_absolute_difference_as_percent_of_the_mean_size": 8.8, "mean_absolute_difference_in_changes_between_members_as_percent_of_their_mean_size": 8.0}, "RPBE against r²SCAN+rVV10": {"on_each_member's_sign": {"agree": 3, "disagree": 0}, "on_each_pair's_order": {"agree": 3, "disagree": 0}, "mean_difference": 3.08, "mean_absolute_difference_as_percent_of_the_mean_size": 70.3, "mean_absolute_difference_in_changes_between_members_as_percent_of_their_mean_size": 22.3}}}, {"quantity": "the adsorption energy, in eV", "methods_and_checks": ["Plane-wave PAW DFT on slabs in VASP 6.6.1, with no zero-point terms. A learned potential proposed the structures, r²SCAN+rVV10 converged them, and any other method is a single point on those. This sort of step missed our check against measurements. Against 2 measured activation energies of water's and methanol's sticking on Si(001), with zero-point terms added, r²SCAN+rVV10 was off by 0.45 eV on average (123% of their mean size), and too low in each. On the same structures the error was 0.27 eV (74%) in HSE06-D3(BJ), 0.33 eV (92%) in rev-vdW-DF2, 0.15 eV (40%) in RPBE. An apparent activation energy of sticking is only a rough measure of the saddle's energy from the gas. No precursor was checked. These checks, and any counts of repeated searches, are from calculations in our DFT code, another code. On our DFT code's structures for 81 cases, VASP's barriers and energies differed from that code's by a mean 0.016 eV in r²SCAN+rVV10 (1.4% of their mean size), by 0.009 eV or less in HSE06-D3(BJ) and RPBE (under 1%), and by 0.031 eV in rev-vdW-DF2 (3%). In the 38 quickest of 64 cases that were repeated whole, r²SCAN+rVV10's values differed by a median 0.013 eV (1%). But three of those searches ended with another path or site, and had values up to fourfold, or 1.5 eV, apart. RPBE has no dispersion term, so can put a state that dispersion binds, as it does a large adsorbed molecule, far too high. The methods' agreement is therefore also counted without it."], "members": [{"member": "bare Si(100), with buckled dimers (p(2×2))", "note": "Its own record lists a doubt.", "r²SCAN+rVV10": -4.49, "HSE06-D3(BJ)": -4.55, "rev-vdW-DF2": -4.08, "RPBE": -1.62}, {"member": "bare amorphous InGaZnO₄", "note": "Its own record lists a doubt. It lies at whichever site of one amorphous patch its own search chose, so a difference from another member can be that of their sites.", "r²SCAN+rVV10": -4.49, "HSE06-D3(BJ)": -4.32, "rev-vdW-DF2": -3.71, "RPBE": -0.48}, {"member": "bare anatase TiO₂(101)", "note": "Its own record lists a doubt. Its path starts with one bond already parted, for which no saddle was located.", "r²SCAN+rVV10": -3.8, "HSE06-D3(BJ)": -3.95, "rev-vdW-DF2": -3.18, "RPBE": 0.4}, {"member": "bare monoclinic ZrO₂(-111)", "note": "Its own record lists a doubt. Its path starts with one bond already parted, for which no saddle was located.", "r²SCAN+rVV10": -3.69, "HSE06-D3(BJ)": -3.97, "rev-vdW-DF2": -3.17, "RPBE": 0.01}, {"member": "bare α-Al₂O₃(0001)", "r²SCAN+rVV10": -6.5, "HSE06-D3(BJ)": -6.66, "rev-vdW-DF2": -5.91, "RPBE": -2.85}, {"member": "bare α-quartz SiO₂(0001), closed by siloxane bridges", "note": "Its own record lists a doubt.", "r²SCAN+rVV10": -0.65, "HSE06-D3(BJ)": -0.78, "rev-vdW-DF2": -0.56, "RPBE": 0.94}, {"member": "bare β-Si₃N₄(0001)", "note": "Its own record lists a doubt.", "r²SCAN+rVV10": -6.69, "HSE06-D3(BJ)": -6.92, "rev-vdW-DF2": -6.01, "RPBE": -2.58}], "agreement": {"margin": 0.03, "all methods but RPBE": {"on_each_member's_sign": {"agree": 7, "disagree": 0}, "on_each_pair's_order": {"agree": 19, "disagree": 0, "too_close_to_tell": 2}}, "all methods": {"on_each_member's_sign": {"agree": 4, "disagree": 2, "too_close_to_tell": 1}, "on_each_pair's_order": {"agree": 18, "disagree": 2, "too_close_to_tell": 1}}, "HSE06-D3(BJ) against r²SCAN+rVV10": {"on_each_member's_sign": {"agree": 7, "disagree": 0}, "on_each_pair's_order": {"agree": 19, "disagree": 0, "too_close_to_tell": 2}, "mean_difference": -0.12, "mean_absolute_difference_as_percent_of_the_mean_size": 3.9, "mean_absolute_difference_in_changes_between_members_as_percent_of_their_mean_size": 7.0}, "rev-vdW-DF2 against r²SCAN+rVV10": {"on_each_member's_sign": {"agree": 7, "disagree": 0}, "on_each_pair's_order": {"agree": 19, "disagree": 0, "too_close_to_tell": 2}, "mean_difference": 0.527, "mean_absolute_difference_as_percent_of_the_mean_size": 12.2, "mean_absolute_difference_in_changes_between_members_as_percent_of_their_mean_size": 11.1}, "RPBE against r²SCAN+rVV10": {"on_each_member's_sign": {"agree": 4, "disagree": 2, "too_close_to_tell": 1}, "on_each_pair's_order": {"agree": 18, "disagree": 2, "too_close_to_tell": 1}, "mean_difference": 3.45, "mean_absolute_difference_as_percent_of_the_mean_size": 79.6, "mean_absolute_difference_in_changes_between_members_as_percent_of_their_mean_size": 43.7}}}, {"quantity": "the reaction energy, in eV", "methods_and_checks": ["Plane-wave PAW DFT on slabs in VASP 6.6.1, with no zero-point terms. A learned potential proposed the structures, r²SCAN+rVV10 converged them, and any other method is a single point on those. This sort of step missed our check against measurements. Against 2 measured activation energies of water's and methanol's sticking on Si(001), with zero-point terms added, r²SCAN+rVV10 was off by 0.45 eV on average (123% of their mean size), and too low in each. On the same structures the error was 0.27 eV (74%) in HSE06-D3(BJ), 0.33 eV (92%) in rev-vdW-DF2, 0.15 eV (40%) in RPBE. An apparent activation energy of sticking is only a rough measure of the saddle's energy from the gas. No precursor was checked. These checks, and any counts of repeated searches, are from calculations in our DFT code, another code. On our DFT code's structures for 81 cases, VASP's barriers and energies differed from that code's by a mean 0.016 eV in r²SCAN+rVV10 (1.4% of their mean size), by 0.009 eV or less in HSE06-D3(BJ) and RPBE (under 1%), and by 0.031 eV in rev-vdW-DF2 (3%). In the 38 quickest of 64 cases that were repeated whole, r²SCAN+rVV10's values differed by a median 0.013 eV (1%). But three of those searches ended with another path or site, and had values up to fourfold, or 1.5 eV, apart. RPBE has no dispersion term, so can put a state that dispersion binds, as it does a large adsorbed molecule, far too high. The methods' agreement is therefore also counted without it."], "members": [{"member": "bare Si(100), with buckled dimers (p(2×2))", "note": "Its own record lists a doubt.", "r²SCAN+rVV10": -5.42, "HSE06-D3(BJ)": -5.59, "rev-vdW-DF2": -4.93, "RPBE": -2.36}, {"member": "bare amorphous InGaZnO₄", "note": "Its own record lists a doubt. It lies at whichever site of one amorphous patch its own search chose, so a difference from another member can be that of their sites.", "r²SCAN+rVV10": -4.55, "HSE06-D3(BJ)": -4.65, "rev-vdW-DF2": -3.97, "RPBE": -1.35}, {"member": "bare anatase TiO₂(101)", "note": "Its own record lists a doubt.", "r²SCAN+rVV10": -3.73, "HSE06-D3(BJ)": -4.04, "rev-vdW-DF2": -3.2, "RPBE": -0.05}, {"member": "bare monoclinic ZrO₂(-111)", "note": "Its own record lists a doubt.", "r²SCAN+rVV10": -4.01, "HSE06-D3(BJ)": -4.38, "rev-vdW-DF2": -3.5, "RPBE": -0.45}, {"member": "bare α-Al₂O₃(0001)", "r²SCAN+rVV10": -6.18, "HSE06-D3(BJ)": -6.51, "rev-vdW-DF2": -5.72, "RPBE": -3.19}, {"member": "bare α-quartz SiO₂(0001), closed by siloxane bridges", "note": "Its own record says why its value may be off, so it's left out here."}, {"member": "bare β-Si₃N₄(0001)", "note": "Its value was withheld."}], "agreement": {"margin": 0.03, "all methods but RPBE": {"on_each_member's_sign": {"agree": 5, "disagree": 0}, "on_each_pair's_order": {"agree": 10, "disagree": 0}}, "all methods": {"on_each_member's_sign": {"agree": 5, "disagree": 0}, "on_each_pair's_order": {"agree": 10, "disagree": 0}}, "HSE06-D3(BJ) against r²SCAN+rVV10": {"on_each_member's_sign": {"agree": 5, "disagree": 0}, "on_each_pair's_order": {"agree": 10, "disagree": 0}, "mean_difference": -0.256, "mean_absolute_difference_as_percent_of_the_mean_size": 5.4, "mean_absolute_difference_in_changes_between_members_as_percent_of_their_mean_size": 11.1}, "rev-vdW-DF2 against r²SCAN+rVV10": {"on_each_member's_sign": {"agree": 5, "disagree": 0}, "on_each_pair's_order": {"agree": 10, "disagree": 0}, "mean_difference": 0.514, "mean_absolute_difference_as_percent_of_the_mean_size": 10.8, "mean_absolute_difference_in_changes_between_members_as_percent_of_their_mean_size": 4.4}, "RPBE against r²SCAN+rVV10": {"on_each_member's_sign": {"agree": 5, "disagree": 0}, "on_each_pair's_order": {"agree": 10, "disagree": 0}, "mean_difference": 3.3, "mean_absolute_difference_as_percent_of_the_mean_size": 69.0, "mean_absolute_difference_in_changes_between_members_as_percent_of_their_mean_size": 29.8}}}]}